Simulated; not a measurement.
{"formula": "SnO2Se2Cl8", "space_group": "C2/c", "property": "band gap", "method": {"name": "HSE06, without phonons or spin–orbit coupling, but for the values that name the coupling", "program": "dft", "known_error": "In our tests on crystals of molecules or rare-gas atoms, HSE06's gap was 2 to 4.6 eV narrower than our G₀W₀'s and 3.8 narrower than one measured band gap, though 0.3 above one edge of absorption."}, "notes": ["HSE06's band edges were sought on its k-mesh, at points where the ground state's bands lie at or near their edges, and where its own levels pointed to a narrower gap. So a place that symmetry doesn't fix is usually taken from those bands, and is only rough.", "The change that spin–orbit coupling makes to the gap is from HSE06 made self-consistent with it.", "Coordinates of k are in the reciprocal axes of the conventional cell."], "values": {"band_gap_eV": 4.03, "gap_type": "indirect", "valence_top_at": "near k = (0.74, 0, −0.23)", "conduction_bottom_at": "Γ", "least_direct_gap_eV": 4.16, "least_direct_gap_at": "Γ", "band_gap_with_spin_orbit_eV": 4.02, "least_direct_gap_with_spin_orbit_eV": 4.14}, "structure": {"cell": {"a": 9.008, "b": 9.114, "c": 16.204, "beta": 94.36}, "sites": [["Sn", "4e", 0, 0.1966, 0.25], ["O", "8f", 0.0001, 0.0169, 0.3371], ["Se", "8f", 0.1597, 0.0666, 0.8684], ["Cl", "8f", 0.0102, 0.366, 0.3617], ["Cl", "8f", 0.0661, 0.2488, 0.9329], ["Cl", "8f", 0.2378, 0.0606, 0.4772], ["Cl", "8f", 0.2681, 0.1631, 0.2578]], "relaxed_in": "r²SCAN+rVV10", "starting_structure": "a calculated one from the Materials Project"}, "ground_state": {"method": "r²SCAN+rVV10", "program": "dft", "energy_above_hull_meV_per_atom": 0, "band_gap_eV": 3.14, "band_gap_with_spin_orbit_eV": 3.13, "magnetic_order": "none"}, "run_times": {"this_property": ["HSE06 single point with band energies, 2 runs (26 atoms, 9 k-points): 19 s (bands at 1 k-point) and 27 s (bands at 7 k-points) on 16 vCPUs (AMD EPYC).", "HSE06+SOC single point with band energies (26 atoms, 9 k-points, bands at 1 k-point): 92 s on 32 vCPUs (Intel Xeon).", "Together these used 61 vCPU-minutes."]}}